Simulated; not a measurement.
{"formula": "Ba2Au2In", "space_group": "Cmmm", "property": "Bader charges", "method": {"name": "r²SCAN, with Bader's analysis of the density", "program": "our DFT code", "known_error": "In our tests on over 100 crystals, our DFT code's and VASP's mean charges of an element differed by 0.01 e in the median, and by about 0.3 e at most, in perchlorates, where our DFT code's match a calculation with all the electrons."}, "notes": ["A Bader charge is not an oxidation state: in a salt it's usually smaller, and in an alloy it also counts how the atoms share the space.", "Our own script averages the atoms' charges, and gives any maximum of the density on a bond between two like atoms of a non-metal or metalloid to those atoms.", "Electrons between the atoms, as in an electride, count as an atom's unless the density has a maximum there.", "The values leave out spin–orbit coupling."], "values": {"mean_charges_e": {"Ba": 1.25, "Au": -0.92, "In": -0.65}, "mean_basin_volumes_Å3": {"Ba": 28.2, "Au": 30.9, "In": 40.7}}, "structure": {"cell": {"a": 4.666, "b": 15.745, "c": 4.322}, "sites": [["Ba", "4i", 0, 0.1295, 0], ["Au", "4j", 0, 0.3067, 0.5], ["In", "2c", 0.5, 0, 0.5]], "relaxed_in": "r²SCAN", "starting_structure": "a calculated one from the Alexandria database"}, "ground_state": {"method": "r²SCAN", "program": "our DFT code", "energy_above_hull_meV_per_atom": 30, "magnetic_order": "none"}, "run_times": {"this_property": ["Our DFT code, r²SCAN single point with Bader charges (5 atoms, 576 k-points): 19 s on 4 vCPUs (AMD EPYC)."]}}